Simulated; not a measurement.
{"material": "Au2ZrIn", "space_group": "Fm-3m (225)", "method": "Plane-wave PAW DFT in our DFT code, on a perfect, fully ordered crystal, which may really be disordered, or stable only at another pressure or temperature. The main method, r²SCAN, relaxed it at 0 K within its space group, and searched its primitive cell for a lower electronic or magnetic state. Its Fermi surface is in r²SCAN, PBEsol, LAK (the meta-GGA of Lebeda, Aschebrock and Kümmel), HSE06 and r²SCAN with spin–orbit coupling, all from that structure and any moments, with no further search. Spin–orbit coupling is left out unless it's named. The interpolated bands were cut into sheets at a row of energies, for a thermal mean at 295 K, and Chambers's formula was summed over the electrons' semiclassical orbits on them, without magnetic breakdown. Except in any section on phonons, the scattering isn't calculated. Every state is assumed to have either the same mean free path λ or the same relaxation time, whose size then cancels from the weak-field Hall coefficient.", "definitions": "The Hall tensor R is that of E = (R B) × J, and is negative for electrons. Its mean is a third of its trace. The Hall density is 1/|eR|, from that mean, and counts the carriers only for a single round pocket. ρλ is the resistivity times an equal path, and its mean is that of the mean conductivity. The Hall mobility is the size of the mean R over the mean resistivity, so in an anisotropic metal it mixes directions. It's left out where the anisotropy is extreme, or puts it above the mobility for every choice of axes. The ballistic conductance is per area of the named plane. x lies along a, y in the plane of a and b, and z at right angles to both.", "tests": "Our tests, as shares of a Hall tensor's largest component (or of 0.5e-10 m³/C, if that is more), for assumed scattering: in the main method, finer meshes and sheets moved about 4,000 metals' tensors at 0 K by a median 0.3%, about one in 100 by over 10%, and the worst by 56%. Our own sum over the triangles stands in for the orbits where the usual sheets failed, where ρλ differs over tenfold between directions, or where the tensors at 0 and 295 K lie very far apart. In PBEsol, VASP with BoltzTraP2 repeated 131 cells of up to 8 atoms within a median 2.5% for equal paths and 5% for equal times, though a tenth were over about 20% off, and the worst 73%. The finer settings moved the mean transverse magnetoresistance at 100 T nm by a median 0.3% of itself and up to 20%, where it's over 0.001%. HSE06's k-mesh is twice as coarse as the others', and neither it nor the phonons' meshes were tested.", "lab_check": "Our Hall coefficients missed their lab check, which was fixed beforehand for equal paths. In 15 nonmagnetic compounds at room temperature, two of them silicides and none an aluminide, the main method's differed from the measured ones by a median 59%, with one sign wrong, and 5 of 14 elements' signs were wrong too. For equal times the compounds' differed by 57%, with no sign wrong. With the phonons' own scattering they differed by 39%, with no sign wrong, in the 14 that gave a value. Most of the measurements are of films or were read off figures, and three doubtful ones were left out. Other studies of three of our worst misses, which we looked for only afterwards, differ from those used by up to tenfold and lie nearer to ours, so these figures may overstate our errors up to twofold.", "series": ["Crystals in Fm-3m with 1 In, 1 Zr and 2 X in the primitive cell: Hall coefficients", "Crystals in Fm-3m with 2 Au, 1 In and 1 X in the primitive cell: Hall coefficients"], "with_the_phonons'_scattering": {"method": "The linearised Boltzmann equation was solved at 295 K, at each functional's own 0 K lattice and without spin–orbit coupling, with harmonic phonons and their couplings from density-functional perturbation theory. It leaves out thermal expansion, anharmonicity, defects and all other scattering. The mean free path is ρλ over the resistivity, averaged over three axes.", "by_method": {"r²SCAN": {"Hall_coefficient_1e-10_m3_C": -4.68, "resistivity_uohm_cm": 24.4, "mean_free_path_nm": 5.96, "Hall_mobility_cm2_V_s": 19.0, "cell_lengths_A": [6.77, 6.77, 6.77]}, "PBEsol": {"Hall_coefficient_1e-10_m3_C": -4.56, "resistivity_uohm_cm": 24.2, "mean_free_path_nm": 5.88, "Hall_mobility_cm2_V_s": 19.0, "cell_lengths_A": [6.719, 6.719, 6.719]}, "RPBE": {"Hall_coefficient_1e-10_m3_C": -4.84, "resistivity_uohm_cm": 24.6, "mean_free_path_nm": 6.03, "Hall_mobility_cm2_V_s": 20.0, "cell_lengths_A": [6.876, 6.876, 6.876]}}, "the_resistivity's_lab_check": "This method missed its lab check. At room temperature the main method differed from the measured phonon-limited resistivities of 10 compounds by a factor of 1.6 on average (7 too low). Studies of one compound can differ by 70%. It differed from 16 less certain values, most of which include defects' resistance, by a factor of 1.9 on average (15 too low)."}, "Hall_coefficient_at_295_K_for_assumed_scattering_1e-10_m3_C": {"r²SCAN": {"equal_mean_free_paths": -4.5, "equal_relaxation_times": -4.33}, "PBEsol": {"equal_mean_free_paths": -4.43, "equal_relaxation_times": -4.25}, "LAK": {"equal_mean_free_paths": -4.46, "equal_relaxation_times": -4.29}, "HSE06": {"equal_mean_free_paths": -4.29, "equal_relaxation_times": -4.13}, "r²SCAN with spin–orbit coupling": {"equal_mean_free_paths": -4.56, "equal_relaxation_times": -4.29}}, "its_mean_for_equal_paths": {"sign": "All 5 methods with a value have it negative, though they share that assumption.", "range_across_methods_1e-10_m3_C": 0.27, "as_percent_of_their_mean_size": 6.1}, "from_that_mean": {"r²SCAN": {"sign": "as of electrons", "Hall_density_1e22_per_cm3": 1.39, "Hall_density_per_atom": 0.269, "Hall_mobility_for_each_nm_of_path_cm2_V_s": 3.09}, "PBEsol": {"sign": "as of electrons", "Hall_density_1e22_per_cm3": 1.41, "Hall_density_per_atom": 0.273, "Hall_mobility_for_each_nm_of_path_cm2_V_s": 3.07}, "LAK": {"sign": "as of electrons", "Hall_density_1e22_per_cm3": 1.4, "Hall_density_per_atom": 0.271, "Hall_mobility_for_each_nm_of_path_cm2_V_s": 3.06}, "HSE06": {"sign": "as of electrons", "Hall_density_1e22_per_cm3": 1.46, "Hall_density_per_atom": 0.282, "Hall_mobility_for_each_nm_of_path_cm2_V_s": 2.95}, "r²SCAN with spin–orbit coupling": {"sign": "as of electrons", "Hall_density_1e22_per_cm3": 1.37, "Hall_density_per_atom": 0.265, "Hall_mobility_for_each_nm_of_path_cm2_V_s": 3.11}}, "by_band_in_r²SCAN_for_equal_paths": {"about": "The bands near the Fermi level, upwards in energy, but for those with next to no part. Two that a screw axis sticks together on a face of the zone count as one.", "bands": [{"percent_of_the_conductivity": 0.0, "part_of_the_mean_Hall_coefficient_1e-10_m3_C": 0.058}, {"percent_of_the_conductivity": 100.0, "part_of_the_mean_Hall_coefficient_1e-10_m3_C": -4.56}]}, "magnetoresistance": {"about": "The rise of the resistivity in a field, in % and to no finer than 0.001, for equal paths. It depends only on the field times the path. A mean is over fields and currents along x, y and z. These values have no lab check.", "transverse_mean": {"r²SCAN": {"100 T nm": 0.37, "1000 T nm": 8.1}, "PBEsol": {"100 T nm": 0.37, "1000 T nm": 8.6}, "LAK": {"100 T nm": 0.35, "1000 T nm": 8.2}, "HSE06": {"100 T nm": 0.31, "1000 T nm": 8.6}, "r²SCAN with spin–orbit coupling": {"100 T nm": 0.3, "1000 T nm": 7.0}}, "longitudinal_mean": {"r²SCAN": {"100 T nm": 0.35, "1000 T nm": 7.2}, "PBEsol": {"100 T nm": 0.35, "1000 T nm": 7.6}, "LAK": {"100 T nm": 0.35, "1000 T nm": 7.5}, "HSE06": {"100 T nm": 0.34, "1000 T nm": 8.5}, "r²SCAN with spin–orbit coupling": {"100 T nm": 0.24, "1000 T nm": 5.9}}}, "Fermi_surface": {"r²SCAN": {"rho_lambda_1e-16_ohm_m2": 14.6, "mean_speed_1e5_m_s": 8.38, "ballistic_conductance_1e15_S_m2": {"(001)": 0.492, "(110)": 0.508, "(111)": 0.542}}, "PBEsol": {"rho_lambda_1e-16_ohm_m2": 14.4, "mean_speed_1e5_m_s": 7.86, "ballistic_conductance_1e15_S_m2": {"(001)": 0.497, "(110)": 0.513, "(111)": 0.545}}, "LAK": {"rho_lambda_1e-16_ohm_m2": 14.6, "mean_speed_1e5_m_s": 8.44, "ballistic_conductance_1e15_S_m2": {"(001)": 0.491, "(110)": 0.508, "(111)": 0.542}}, "HSE06": {"rho_lambda_1e-16_ohm_m2": 14.5, "mean_speed_1e5_m_s": 9.48, "ballistic_conductance_1e15_S_m2": {"(001)": 0.49, "(110)": 0.507, "(111)": 0.544}}, "r²SCAN with spin–orbit coupling": {"rho_lambda_1e-16_ohm_m2": 14.7, "mean_speed_1e5_m_s": 8.34, "ballistic_conductance_1e15_S_m2": {"(001)": 0.488, "(110)": 0.504, "(111)": 0.538}}}, "at_0_K": {"Hall_coefficient_1e-10_m3_C": {"r²SCAN": {"equal_mean_free_paths": -4.6, "equal_relaxation_times": -4.36}}, "largest_change_of_a_component_with_finer_meshes_and_sheets_in_r²SCAN": {"equal_mean_free_paths": {"1e-10_m3_C": 0.004, "percent_of_the_largest_component": 0.1}, "equal_relaxation_times": {"1e-10_m3_C": 0.003, "percent_of_the_largest_component": 0.1}}}, "copper_calculated_likewise": {"Hall_coefficient_at_295_K_1e-10_m3_C": {"with_the_phonons'_scattering": {"r²SCAN": -0.399, "PBEsol": -0.389, "RPBE": -0.477}, "equal_mean_free_paths": {"r²SCAN": -0.357, "PBEsol": -0.358, "LAK": -0.35, "HSE06": -0.375}, "equal_relaxation_times": {"r²SCAN": -0.452, "PBEsol": -0.453, "LAK": -0.444, "HSE06": -0.472}}, "transverse_magnetoresistance_at_100_T_nm_percent": {"r²SCAN": 0.027, "PBEsol": 0.027, "LAK": 0.027, "HSE06": 0.028}}, "structure_in_r²SCAN": {"conventional_cell": {"lengths_A": [6.77, 6.77, 6.77], "angles_deg": [90.0, 90.0, 90.0]}, "primitive_vectors_A": [[0.0, 3.385, 3.385], [3.385, 0.0, 3.385], [3.385, 3.385, 0.0]], "fractional_sites": [["Au", 0.25, 0.25, 0.25], ["Au", 0.75, 0.75, 0.75], ["Zr", 0.0, 0.0, 0.0], ["In", 0.5, 0.5, 0.5]]}, "run_times": ["r²SCAN relaxation of the crystal, with a search for lower electronic states, in our DFT code (4 atoms): 21 s on 32 vCPUs (AMD EPYC).", "r²SCAN Fermi sheets at 295 K, with their orbits in a magnetic field, in our DFT code (4 atoms): 62 s on 16 vCPUs (AMD EPYC 9R45).", "r²SCAN Fermi sheets at 0 K, with their orbits in a magnetic field, in our DFT code, 2 runs (4 atoms): 6 to 20 s each on 16 vCPUs (AMD EPYC, AMD EPYC 9755).", "PBEsol Fermi sheets at 295 K, with their orbits in a magnetic field, in our DFT code (4 atoms): 60 s on 16 vCPUs (Intel Xeon).", "LAK Fermi sheets at 295 K, with their orbits in a magnetic field, in our DFT code (4 atoms): 91 s on 16 vCPUs (Intel Xeon).", "HSE06 Fermi sheets at 295 K, with their orbits in a magnetic field, in our DFT code (4 atoms): 38 s on 16 vCPUs (AMD EPYC).", "r²SCAN with spin–orbit coupling Fermi sheets at 295 K, with their orbits in a magnetic field, in our DFT code (4 atoms): 109 s on 16 vCPUs (Intel Xeon).", "r²SCAN phonons and their Hall coefficient, in our DFT code (4 atoms): 518 s on 32 vCPUs (AMD EPYC 9755).", "PBEsol relaxation of the crystal, with a search for lower electronic states, in our DFT code (4 atoms): 38 s on 32 vCPUs (Intel Xeon).", "PBEsol phonons and their Hall coefficient, in our DFT code (4 atoms): 270 s on 32 vCPUs (Intel Xeon).", "RPBE relaxation of the crystal, with a search for lower electronic states, in our DFT code (4 atoms): 27 s on 32 vCPUs (AMD EPYC 9755).", "RPBE phonons and their Hall coefficient, in our DFT code (4 atoms): 646 s on 32 vCPUs (Intel Xeon)."]}